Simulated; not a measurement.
{"formula": "La6GeS3Cl2", "space_group": "C2/m", "property": "band gap", "method": {"name": "HSE06, without phonons or spin–orbit coupling", "program": "dft", "known_error": "In our tests HSE06 closed several narrow gaps, of up to 0.3 eV, and an optical one of 0.75 eV. A zero can also be false where the real crystal has a lower symmetry."}, "notes": ["The calculation keeps the crystal's symmetry, so it could miss a gap that needs orbitals or charges to order, or atoms to pair."], "values": {"band_gap_eV": 0.0}, "structure": {"cell": {"a": 7.259, "b": 12.553, "c": 7.325, "beta": 109.32}, "sites": [["La", "4i", 0.2386, 0, 0.7327], ["La", "8j", 0.2472, 0.3371, 0.7315], ["Ge", "2a", 0, 0, 0], ["S", "2d", 0, 0.5, 0.5], ["S", "4h", 0, 0.1662, 0.5], ["Cl", "4g", 0, 0.3324, 0]], "relaxed_in": "r²SCAN+rVV10", "starting_structure": "a calculated one from the Alexandria database"}, "ground_state": {"method": "r²SCAN+rVV10", "program": "dft", "energy_above_hull_meV_per_atom": 0, "band_gap_eV": 0.0, "magnetic_order": "none"}, "run_times": {"this_property": ["HSE06 single point with band energies (12 atoms, 60 k-points, bands at 10 k-points): 21 s on 16 vCPUs (AMD EPYC)."]}}